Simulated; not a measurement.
{"formula": "K2MnP4O12", "space_group": "Cc", "property": "altermagnetism and spin splitting", "method": {"name": "r²SCAN+U (U = 1.7 eV on Mn)", "program": "dft", "known_error": "Its classing of a given order agreed with a second analysis for all 137 antiferromagnets in our tests, and r²SCAN overstated the largest splitting by 40% in the one metal that we set against photoemission (Yang et al., arXiv:2405.12575)."}, "notes": ["These values belong to the calculated collinear order, which may well not be the real one, and another order would have others.", "The remaining notes are on the crystal's structure and ground state.", "In our tests on oxides of divalent Mn or Ni, the gap in r²SCAN with a U was mostly too narrow, by up to 1.8 eV.", "r²SCAN+U can choose the wrong magnetic order, or give one to a crystal that really has none."], "caution": "Some of these results are doubtful; see the notes after them.", "values": {"is_altermagnet": true, "largest_spin_moment_within_a_sphere_μB": 4.25, "wave_type": "d", "mean_splitting_in_the_top_1_eV_of_filled_states_eV": 0.004, "mean_splitting_in_the_bottom_1_eV_of_empty_states_eV": 0.004, "largest_splitting_in_those_filled_states_eV": 0.02, "is_clearly_below_other_sorts_of_order": false, "best_other_order_less_best_altermagnet_meV_per_magnetic_atom": 0.0}, "structure": {"cell": {"a": 11.227, "b": 12.761, "c": 7.685, "beta": 102.9}, "sites": [["K", "4a", 0, 0.1241, 0], ["K", "4a", 0.2029, 0.3643, 0.8328], ["Mn", "4a", 0.3702, 0.1572, 0.1675], ["P", "4a", 0.0367, 0.1594, 0.4885], ["P", "4a", 0.1866, 0.3128, 0.3382], ["P", "4a", 0.2595, 0.0747, 0.7514], ["P", "4a", 0.4808, 0.0784, 0.6015], ["O", "4a", 0.0088, 0.2344, 0.6233], ["O", "4a", 0.0879, 0.221, 0.337], ["O", "4a", 0.0993, 0.4099, 0.2624], ["O", "4a", 0.1512, 0.089, 0.5793], ["O", "4a", 0.2382, 0.1428, 0.8995], ["O", "4a", 0.2556, 0.2845, 0.1989], ["O", "4a", 0.2559, 0.34, 0.519], ["O", "4a", 0.2711, 0.0408, 0.2762], ["O", "4a", 0.374, 0.1234, 0.6874], ["O", "4a", 0.4424, 0.4139, 0.8919], ["O", "4a", 0.4699, 0.0367, 0.0719], ["O", "4a", 0.4918, 0.1506, 0.4528]], "relaxed_in": "r²SCAN+U (U = 1.7 eV on Mn)", "starting_structure": "a guess, made by putting other elements into another crystal's structure, and relaxing or resizing it with learned potentials"}, "ground_state": {"method": "r²SCAN+U", "program": "dft", "energy_above_hull_meV_per_atom": 0, "magnetic_order": "antiferromagnetic", "kind_of_order_is_decided_in_this_method": false}, "notes_on_the_results": {"notes": ["In the calculated order, spins are opposed in all of the Mn–Mn pairs at 5.56 Å and in all at 6.50 Å. The real crystal's pattern can be another.", "It is an altermagnet, of d-wave type. No translation or inversion takes one spin's atoms to the other's, but a glide reflection does. So the two spins' bands are split, with a sign that changes across two surfaces through Γ. Of the orders that were searched, the best that isn't an altermagnet lies within 0.5 meV per Mn of it, which is too close to rank. That compares the best order of each sort on the structure and k-points of the search's rougher runs, and so leaves out what each gains by relaxing. An order that alternates from cell to cell is no altermagnet. For each of the 5 distinct ways to double the cell, the one that is most like this order was also run, with no atom moved from this order's own relaxed structure. The lowest of those, which alternates across the (010) planes, lies within 0.5 meV per Mn of it, which is too close to rank. The energy that is given for the best other order counts the lowest of the doubled cells too.", "The splittings leave out spin–orbit coupling, and are between each band and the same band of the other spin at its k-point. A mean splitting is over a mesh of 251 k-points that is skewed to keep off the planes where symmetry allows no splitting. The largest splitting found in the top 1 eV of the filled states is 0.020 eV, between −0.03 and −0.01 eV from the valence top, at the zone-boundary point k = (0.5, 0.5, 0). Bands are paired in order of energy, which understates a splitting where they cross. Here k is in the reciprocal axes of the conventional cell.", "The remaining notes are on the crystal's structure and ground state.", "The magnetic order is undecided, since the lowest states are too close to rank with confidence.", "The gap depends on the order: in r²SCAN+U and on the same k-points, another state, with a net moment of 5.0 μB per formula unit, has a gap that is 0.09 eV narrower."]}, "run_times": {"this_property": ["r²SCAN+U single point with band energies (38 atoms, 75 k-points, bands at 125 k-points, spin-polarised): 3.4 min on 16 vCPUs (Intel Xeon).", "r²SCAN+U single point, 6 runs (spin-polarised): from 82 s to 3.6 min (both of those: 76 atoms, 32 k-points) on 16 vCPUs (Intel Xeon), summing to 15 min.", "Together these used 5.0 vCPU-hours."]}}